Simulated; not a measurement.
{"formula": "NaTm(SeO4)2", "space_group": "P-1", "property": "elastic stiffness", "method": {"name": "r²SCAN, from the stresses under strains of about 1% with the atoms relaxed, at 0 K", "program": "our DFT code", "known_error": "In our tests of r²SCAN on semiconductors and insulators without moments, the bulk modulus was typically 6% from the measured one (167 crystals), and the shear modulus 4%, mostly too high (57)."}, "notes": ["The constants are the independent ones, in Voigt's notation, with x along a and y in the plane of a and b.", "The first three moduli are a polycrystal's, as Hill's means of Reuss's and Voigt's bounds, and they give the sound speeds and the Debye temperature. The hydrostatic bulk modulus is a single crystal's, in the limit of zero pressure. The minimum conductivity is Cahill's estimate of what vibrations alone would carry in the same solid fully disordered, at high temperature, and isn't the crystal's.", "An elastically stable crystal can still have unstable vibrations.", "With 4f held in the core, any softening from those electrons' order or their response to a strain is left out. In our tests on 19 such crystals of trivalent lanthanides, eight of them elements, the bulk modulus was typically 4% from the measured one.", "The remaining notes are on the crystal's structure and ground state.", "Tm is calculated as trivalent, with its 4f electrons held in the core, so their moment and levels are left out. Its PAW file is pslibrary's, regenerated with an added f projector that was set by agreement with VASP.", "The gap in r²SCAN is usually too narrow, but the 4f levels that are left out, above all Pr's and Tb's, can really lie inside a wide gap, and make the real one narrower still."], "values": {"bulk_modulus_GPa": 71.1, "shear_modulus_GPa": 34.4, "young_modulus_GPa": 88.8, "poisson_ratio": 0.29, "elastically_stable": true, "elastic_constants_GPa": {"C11": 123, "C12": 29.2, "C13": 48.7, "C22": 137, "C23": 53.3, "C33": 139, "C44": 26.6, "C55": 27.1, "C66": 37.6, "C14": -4.0, "C15": -5.8, "C16": 11.5, "C24": -5.5, "C25": 1.3, "C26": 10.4, "C34": 2.9, "C35": 2.7, "C36": 11.5, "C45": 4.8, "C46": 2.0, "C56": -0.7}, "density_g_per_cm3": 5.09, "hydrostatic_bulk_modulus_GPa": 68.6, "bulk_modulus_bounds_GPa": [68.6, 73.5], "shear_modulus_bounds_GPa": [32.6, 36.1], "universal_anisotropy_index": 0.6, "bulk_over_shear_modulus": 2.07, "young_moduli_along_x_y_z_GPa": [101, 113, 104], "linear_compressibilities_along_x_y_z_per_TPa": [6.07, 5.07, 3.44], "longitudinal_sound_speed_km_per_s": 4.79, "transverse_sound_speed_km_per_s": 2.6, "mean_sound_speed_km_per_s": 2.9, "debye_temperature_K": 367, "minimum_lattice_thermal_conductivity_W_per_m_K": 1.0}, "structure": {"cell": {"a": 6.629, "b": 6.846, "c": 7.03, "alpha": 79.61, "beta": 83.41, "gamma": 89.61}, "sites": [["Na", "2i", 0.0716, 0.1846, 0.2591], ["Tm", "2i", 0.3356, 0.6831, 0.3259], ["Se", "2i", 0.1248, 0.3062, 0.7265], ["Se", "2i", 0.4395, 0.7846, 0.7953], ["O", "2i", 0.0094, 0.8501, 0.3652], ["O", "2i", 0.0413, 0.5128, 0.2789], ["O", "2i", 0.2, 0.2162, 0.9334], ["O", "2i", 0.2824, 0.7791, 0.631], ["O", "2i", 0.3047, 0.785, 0.0053], ["O", "2i", 0.3359, 0.3827, 0.5767], ["O", "2i", 0.4154, 0.0156, 0.2713], ["O", "2i", 0.4145, 0.4096, 0.1918]], "relaxed_in": "r²SCAN", "starting_structure": "a guess, made by putting other elements into another crystal's structure, and relaxing or resizing it with learned potentials"}, "ground_state": {"method": "r²SCAN", "program": "our DFT code", "energy_above_hull_meV_per_atom": 0, "magnetic_order_without_4f_moments": "none"}, "run_times": {"this_property": ["Our DFT code, r²SCAN relaxation in a fixed cell for the elastic constants, 13 runs (24 atoms, 64 k-points): from 21 s (3 steps) to 2.3 min (8 steps) on 16 vCPUs, summing to 16 min."]}}